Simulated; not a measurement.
{"formula": "Mn2CoPt9", "space_group": "P4/mmm", "property": "orbital make-up of the electronic states", "method": {"name": "r²SCAN, with Löwdin's projections of the states", "program": "our DFT code", "known_error": "In our tests on 61 crystals, our DFT code and VASP agreed within 0.05 eV on a centre and 1 point on a share nine times in ten, but another choice of orbitals often changes a share by 10 to 60% of itself, and typically moves a centre by 0.1 eV, or by 0.3 for an early metal's d and 0.7 for a metal's p."}, "notes": ["Our DFT code projects the states on free atoms' orbitals, made orthogonal by Löwdin's method, and our own script averages over energy, so counts and shares are approximate.", "A shell's centre is the mean energy of the middle 80% of its filled states, over all its element's atoms, and its marks are the means around their 10% and 90% points. Its count includes its share of the bonds, so a formally empty shell has one too.", "Energies are from the Fermi level, and states are counted down to −12 eV. A shell may have gaps between its marks, so its centre is a mean and needn't be a level. Weight in a distant band can pull a mark far out, and the centre too.", "Densities of states are of both spins, and are converged to about 5%, except beside narrow peaks and in dips. Those at the Fermi level are averaged over about 0.1 eV, so beside a steep edge they take in its tail.", "The rest of the states lies in shells that aren't named, such as most elements' outer s, or in no orbital, as between the atoms. Most metals' empty p shells aren't projected on, so their neighbours' counts and shares take in part of that weight.", "These states are calculated without spin–orbit coupling, which would split Pt 5d.", "The remaining notes are on the crystal's structure and ground state.", "r²SCAN puts the magnetic metals Cr, Fe and Co too low in energy beside many of their compounds, so one that has been made can seem unstable, most of all where that element is among its competing phases.", "r²SCAN can give a metal moments that are too large, or that the real one lacks, and can choose the wrong order."], "caution": "The crystal's structure or ground state is in some doubt; see the notes after the results.", "values": {"filled_shells": {"Mn 3d": {"electrons_per_atom": 5.5, "centre_eV": -2.9, "lower_mark_eV": -5.3, "upper_mark_eV": -1.0}, "Co 3d": {"electrons_per_atom": 7.5, "centre_eV": -3.02, "lower_mark_eV": -5.3, "upper_mark_eV": -0.7}, "Pt 5d": {"electrons_per_atom": 9.0, "centre_eV": -3.53, "lower_mark_eV": -6.0, "upper_mark_eV": -1.0}}, "states_at_the_fermi_level_per_eV_per_atom": 0.77, "mean_states_per_eV_per_atom_in_ranges_from_the_fermi_level": {"−1.5 to 0 eV": 1.09, "−0.3 to 0 eV": 0.71, "0 to 0.3 eV": 0.68, "0 to 1.5 eV": 0.5}, "shares_at_the_fermi_level_percent": {"Pt 5d": 78, "Co 3d": 7, "Mn 3d": 4, "the rest": 11}, "states_at_the_fermi_level_per_eV_per_atom_of_its_element": {"Mn 3d": 0.2, "Co 3d": 0.61, "Pt 5d": 0.8}}, "structure": {"cell": {"a": 3.891, "c": 11.734}, "sites": [["Mn", "2g", 0, 0, 0.3334], ["Co", "1a", 0, 0, 0], ["Pt", "1c", 0.5, 0.5, 0], ["Pt", "2e", 0, 0.5, 0.5], ["Pt", "2h", 0.5, 0.5, 0.332], ["Pt", "4i", 0, 0.5, 0.1638]], "relaxed_in": "r²SCAN", "starting_structure": "a calculated one from the Alexandria database"}, "ground_state": {"method": "r²SCAN", "program": "our DFT code", "energy_above_hull_meV_per_atom": 4, "magnetic_order": "ferromagnetic", "kind_of_order_is_decided_in_this_method": false}, "notes_on_the_results": {"notes": ["Within 1.5 eV of the Fermi level the density of states, per eV and atom and averaged over about 0.1 eV, is highest (1.48) at −0.90 eV. Within 1.5 eV of the Fermi level it is lowest (0.11) at +1.45 eV.", "The remaining notes are on the crystal's structure and ground state.", "The magnetic order is undecided, since the lowest states are too close to rank with confidence."]}, "run_times": {"this_property": ["Our DFT code, r²SCAN single point with density of states (12 atoms, 588 k-points, 1,734-point k-mesh for the density of states, spin-polarised): 58 s on 16 vCPUs (Intel Xeon)."]}}